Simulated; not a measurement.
{"formula": "KLaP2S6", "space_group": "P2_1/c", "property": "Bader charges", "method": {"name": "r²SCAN, with Bader's analysis of the density", "program": "our DFT code", "known_error": "In our tests on over 100 crystals, our DFT code's and VASP's mean charges of an element differed by 0.01 e in the median, and by about 0.3 e at most, in perchlorates, where our DFT code's match a calculation with all the electrons."}, "notes": ["Sites are numbered by element in the order of the structure's list, and are given only where an element's atoms differ by 0.05 e or more.", "A Bader charge is not an oxidation state: in a salt it's usually smaller, and in an alloy it also counts how the atoms share the space.", "Our own script averages the atoms' charges, and gives any maximum of the density on a bond between two like atoms of a non-metal or metalloid to those atoms.", "The remaining notes are on the crystal's structure and ground state.", "The gap in r²SCAN is typically 20 to 30% too narrow, by our tests."], "structure": {"cell": {"a": 12.103, "b": 7.608, "c": 11.451, "beta": 109.74}, "sites": [["K", "4e", 0.1293, 0.0949, 0.3736], ["La", "4e", 0.3505, 0.607, 0.5965], ["P", "4e", 0.2097, 0.6179, 0.2658], ["P", "4e", 0.3286, 0.1, 0.754], ["S", "4e", 0.1145, 0.5239, 0.3645], ["S", "4e", 0.1297, 0.7011, 0.0904], ["S", "4e", 0.2255, 0.2147, 0.1443], ["S", "4e", 0.323, 0.6932, 0.8604], ["S", "4e", 0.4099, 0.1833, 0.931], ["S", "4e", 0.4452, 0.5171, 0.1846]], "relaxed_in": "r²SCAN", "starting_structure": "a measured one from the Crystallography Open Database"}, "values": {"mean_charges_e": {"K": 0.85, "La": 1.99, "P": 1.39, "S": -0.94}, "charges_of_unlike_sites_e": {"P1": 1.48, "P2": 1.31, "S1": -0.98, "S2": -0.93, "S3": -0.96, "S4": -0.96, "S5": -0.9, "S6": -0.89}, "mean_basin_volumes_Å3": {"K": 21.6, "La": 21.1, "P": 10.7, "S": 30.6}}, "ground_state": {"method": "r²SCAN", "program": "our DFT code", "energy_above_hull_meV_per_atom": 0, "magnetic_order": "none"}, "run_times": {"this_property": ["Our DFT code, r²SCAN single point with Bader charges (40 atoms, 48 k-points): 29 s on 16 vCPUs (AMD EPYC)."]}}